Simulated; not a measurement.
{"formula": "Dy(IO3)3", "space_group": "P2_1/c", "property": "point defect", "of": {"defect": "Hf on Dy's site"}, "method": {"name": "r²SCAN supercell at one k-point, searched from several starting structures in PBEsol, corrected for its size, and set against HSE06's band edges", "program": "VASP 6.6.1, with our DFT code for the band edges and the permittivity, and pydefect 0.10.1 for the correction"}, "notes": ["Charges from +1 to −3 were calculated, in a supercell of 104 atoms whose images lie 11.1 Å apart. There, at one mean-value k-point, away from Γ, VASP relaxed 19 defect structures with PBEsol, and then, with r²SCAN, the best at each charge that the defect held. A relaxation stops, often at its first step in the second functional, once it is predicted to gain under 4 meV more in the first or 8 meV in the second, and that gain is counted. One that runs out of steps may have up to 50 meV left. The size correction (after Kumagai and Oba) uses a static permittivity of 8.3 to 9.8 by axis.", "Only the nearest neighbours are listed, so longer bonds may be left out.", "The remaining notes are on the crystal's structure and ground state.", "Dy is calculated as trivalent, with its 4f electrons held in the core, so their moment and levels are left out. Its PAW file is pslibrary's, regenerated with an added f projector that was set by agreement with VASP.", "The gap in r²SCAN is usually too narrow, but the 4f levels that are left out, above all Pr's and Tb's, can really lie inside a wide gap, and make the real one narrower still.", "The ground state's values with spin–orbit coupling are our DFT code's without it, plus the changes that VASP finds in r²SCAN, since our DFT code can't add it with our PAW files that hold 4f electrons in the core."], "caution": "Some of these results are doubtful; see the notes after them.", "values": {"stable_charges": null, "transition_levels": null, "formation_energy_with_fermi_level_at_valence_band_top_eV": null, "formation_energy_with_fermi_level_in_mid_gap_eV": null}, "structure": {"cell": {"a": 7.072, "b": 8.544, "c": 13.354, "beta": 99.3}, "sites": [["Dy", "4e", 0.17, 0.2426, 0.1452], ["I", "4e", 0.1641, 0.704, 0.1107], ["I", "4e", 0.2683, 0.025, 0.8894], ["I", "4e", 0.3298, 0.5448, 0.8558], ["O", "4e", 0.0206, 0.5268, 0.3893], ["O", "4e", 0.0313, 0.167, 0.4915], ["O", "4e", 0.1503, 0.6971, 0.8233], ["O", "4e", 0.1489, 0.5236, 0.1807], ["O", "4e", 0.2217, 0.2119, 0.8234], ["O", "4e", 0.3221, 0.0847, 0.0201], ["O", "4e", 0.3369, 0.0307, 0.2296], ["O", "4e", 0.3664, 0.6633, 0.0474], ["O", "4e", 0.4675, 0.1716, 0.6399]], "relaxed_in": "r²SCAN", "starting_structure": "a calculated one from the Materials Project"}, "ground_state": {"method": "r²SCAN", "program": "our DFT code", "energy_above_hull_meV_per_atom": 0, "magnetic_order_without_4f_moments": "none"}, "notes_on_the_results": {"notes": ["The band edges are HSE06's, by our DFT code, 4.9 eV apart. Aligned by the mean electrostatic potential, HSE06's valence-band top lies 0.59 eV below r²SCAN's, and its conduction-band bottom 0.37 eV above r²SCAN's, whose gap is 3.94 eV with the supercell's settings. These values leave out spin–orbit coupling, which narrows the ground state's gap by 0.05 eV. The 4f electrons of Dy are held in the core, so any band edge, level or trapping that they would bring is left out. Unless it is said below, a deep level stays put while those edges move, so its depth changes by that edge's shift.", "The defect's levels aren't settled, since at a charge of −3 the whole cell rearranged. Started from the same rearrangement, the perfect supercell gains nothing that matters in PBEsol, so the rearrangement is the defect's own, and reaches too far for this cell.", "The study goes on without counting those runs of the defect, so none of the numbers below is settled. That leaves no calculated state at a charge of −3, though one there may be stable. It may lie far lower, so any formation energy below may be far too high, and any charge beyond those that were calculated is a guess. As the Fermi level rises through the gap, the defect's charge goes from +1 to −1, then −2. (+1/−1) lies 3.03 eV above the valence-band top and 1.87 eV below the conduction-band bottom. It takes more than one electron at once (negative U), and there the charge 0 lies 0.35 eV higher. (−1/−2) lies 4.39 eV above the valence-band top and 0.52 eV below the conduction-band bottom. A missing state could only deepen the donor level.", "At a charge of +1, it has 8 O at 2.08 to 2.54 Å, where Dy had 8 O at 2.24 to 2.52 Å. At a charge of −1, it has 7 O at 1.93 to 2.34 Å, where Dy had 8 O at 2.24 to 2.52 Å (of which 1 O is now 2.73 Å away), and 2 O atoms have moved 0.9 to 1.0 Å off their sites. At a charge of −2, with one unpaired electron and 65% of the atoms' spin on one I and one O, it has 8 O at 1.97 to 2.69 Å, where Dy had 8 O at 2.24 to 2.52 Å, and one O atom has moved 1.1 Å off its site.", "Formation energy, not settled: 1.75 eV with the Fermi level in mid-gap (−0.71 eV at the valence-band top and −0.06 eV at the conduction-band bottom), with chemical potentials, counted from the elements at 0 K, of −11.28 eV for Hf and −10.07 eV for Dy, in equilibrium with I₂ gas at 1000 K and 1 bar, solid DyO(IO₃) (structure by analogy) and solid HfO₂ from the Materials Project. By these energies the crystal can't form from I₂ and O₂ at 1000 K and 1 bar (−1.06 eV for I and −1.10 eV for O), so the growth that needs the least of those gases is taken, whether or not it is the best. Where the energy is below zero, the defect would form until it had moved the Fermi level. The competing phases have Dy only as trivalent, so a real phase with another valence could raise the defect's least cost.", "At a charge of −1 the defect can capture a hole from the valence-band top, which frees 2.68 eV. Its luminescence isn't settled, since its levels aren't, so these numbers are only for information. The atoms then move, by 5.9 amu^½ Å in mass-weighted distance, and give 0.83 eV to phonons, so the emission peaks at 1.86 eV. Of that relaxation, 0.18 eV is the correction for the cell's size, mostly for the ions' polarisation beyond it. The motion and its forces are only those within the cell. By the forces that set off that motion, the phonons' mean energy is 50 meV, and so the Huang–Rhys factor is 17. That makes the band 0.48 eV wide at half its height in the cold, and 0.55 eV at 300 K. The two states' parabolas cross 1.0 eV up, which is the classical barrier to capture without light. Any error in HSE06's gap passes into these energies. This capture is at the level (0/−1), 2.68 eV above the valence-band top and 2.22 eV below the conduction-band bottom. That isn't among the levels above, since the state at a charge of 0 misses being stable by 0.35 eV where it comes nearest. In that state, with one unpaired electron and 65% of the atoms' spin on one I and one O, it has 8 O at 1.96 to 2.62 Å, where Dy had 8 O at 2.24 to 2.52 Å, and one O atom has moved 0.7 Å off its site.", "At a charge of −1 and −3 at least one starting structure didn't settle, or rearranged the whole cell, and is left out. Where Hf has a partly filled d or f shell, its levels are less sure, since r²SCAN misplaces such a shell.", "These further numbers aren't settled. A state at a charge of −3 isn't counted, since the whole cell rearranged. If it is counted, then by r²SCAN's own states, at +1, 0, −1, −2 and −3, (−1/−3) lies 1.20 eV below the conduction-band bottom.", "Another form of this crystal is 5 meV per atom lower, so this one may be unstable to a distortion that this supercell can't hold."], "on_the_method": {"known_error": "Twenty donors' levels were 0.15 eV from measured ones on average, but the seven deeper than 0.1 eV were 0.4 off and the worst 1.4; formation energies were 0.5 eV off for Schottky and Frenkel pairs, nearly all in halides, and a like calculation of neutral oxygen vacancies was 0.8 eV off."}}, "run_times": {"this_property": ["Our DFT code, r²SCAN single point (52 atoms, 18 k-points): 11 s on 16 vCPUs (AMD EPYC).", "Our DFT code, HSE06 single point with band energies (52 atoms, 12 k-points, bands at 3 k-points): 6.0 min on 32 vCPUs (AMD EPYC).", "Our DFT code, r²SCAN single point with band energies (52 atoms, 24 k-points, bands at 4 k-points): 29 s on 16 vCPUs (AMD EPYC).", "Our DFT code, r²SCAN DFPT Γ-point phonons, permittivity and Born charges with their ground state (52 atoms, 18 k-points, 32-point k-mesh for the field's response in a reduced basis): 1.8 h on 16 vCPUs (AMD EPYC).", "pydefect, finite-size charge corrections, 22 runs: 2 to 4 s each on 4 vCPUs, summing to 63 s.", "Its runs, timed or not, include those on the perfect crystal, and any on an element, but not those behind its hull of competing phases."]}}